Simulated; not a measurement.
{"formula": "YAu4Sn2", "space_group": "R-3m", "property": "electric field gradients and quadrupole couplings", "method": {"name": "r²SCAN", "program": "dft", "known_error": "These runs use's own PAW data, which differ from the ground state's."}, "notes": ["The gradients are for atoms at rest. Vzz is the tensor's principal value of largest size. A coupling is the size of eQVzz/h, for the isotope's tabulated quadrupole moment Q (Stone, IAEA, INDC(NDS)-0833, 2021). A site's number counts its element's sites in the structure's order.", "Spin–orbit coupling is left out, which can move the gradients at and beside Au and Sn. In our tests it moved some heavy elements' by next to nothing, and Bi's in Bi₂Se₃ by over half."], "caution": "Some of these results are doubtful; see the notes after them.", "values": {"sites": {"Y": {"Vzz_1e21_V_per_m2": -0.46, "asymmetry": 0.0}, "Au1": {"Vzz_1e21_V_per_m2": -4.69, "asymmetry": 0.0, "Vzz_axis": "along c (towards a neighbouring Sn)", "isotope": "197Au", "quadrupole_coupling_size_MHz": 62.0, "highest_NQR_line_MHz": 31.0}, "Au2": {"Vzz_1e21_V_per_m2": 18.8, "asymmetry": 0.0, "Vzz_axis": "along c", "isotope": "197Au", "quadrupole_coupling_size_MHz": 249, "highest_NQR_line_MHz": 124}, "Sn": {"Vzz_1e21_V_per_m2": null}}}, "structure": {"cell": {"a": 4.616, "c": 25.097}, "sites": [["Y", "3a", 0, 0, 0], ["Au", "6c", 0, 0, 0.1346], ["Au", "6c", 0, 0, 0.3936], ["Sn", "6c", 0, 0, 0.2438]], "relaxed_in": "r²SCAN", "starting_structure": "a calculated one from the Alexandria database"}, "ground_state": {"method": "r²SCAN", "program": "dft", "energy_above_hull_meV_per_atom": 91, "magnetic_order": "none"}, "notes_on_the_results": {"notes": ["In 10²¹ V/m², Vzz comes out as −0.42 (asymmetry 0.00) at Sn. That isn't given as a value, since it changes much with the k-points.", "By Löwdin's projections in the DFT code, Au1's d orbitals hold 9.72 electrons, and dxy + dx²−y² − (dxz + dyz)/2 − dz² is +0.05, with z along the axis of Vzz; Au2's d orbitals hold 9.65 electrons, and dxy + dx²−y² − (dxz + dyz)/2 − dz² is −0.08, with z along the axis of Vzz. These counts move charge from anions to cations, so they compare only between sites with like neighbours, and to about 0.03 electron. A positive imbalance makes Vzz more positive, but uneven p orbitals, which aren't counted, often outweigh it.", "The gradient at Au1 and Au2 is less sure than the known error says. Those of linear gold(I) were 11 to 38% too small, and those of square-planar gold(III) up to 1.9 mm/s off, most of all where the measured one is near zero.", "At Y, a coarser mesh of k-points may change the gradient by up to a quarter, or by 0.04 × 10²¹ V/m² where it is small."]}, "run_times": {"this_property": ["r²SCAN single point with electric field gradients (7 atoms, 2,916 k-points): 69 s on 4 vCPUs (Intel Xeon).", "r²SCAN single point with electric field gradients on a coarser k-mesh as a check (7 atoms, 1,372 k-points): 2.2 min on 4 vCPUs (Intel Xeon).", "r²SCAN single point (7 atoms, 578 k-points): 30 s on 4 vCPUs (Intel Xeon).", "Together these used 15 vCPU-minutes."]}}